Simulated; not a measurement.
{"formula": "Sn4SbSe3", "space_group": "I4/mmm", "property": "Bader charges", "method": {"name": "r²SCAN+rVV10, with Bader's analysis of the density", "program": "our DFT code", "known_error": "In our tests on over 100 crystals, our DFT code's and VASP's mean charges of an element differed by 0.01 e in the median, and by about 0.3 e at most, in perchlorates, where our DFT code's match a calculation with all the electrons."}, "notes": ["Sites are numbered by element in the order of the structure's list, and are given only where an element's atoms differ by 0.05 e or more.", "A Bader charge is not an oxidation state: in a salt it's usually smaller, and in an alloy it also counts how the atoms share the space.", "Our own script averages the atoms' charges, and gives any maximum of the density on a bond between two like atoms of a non-metal or metalloid to those atoms.", "Electrons between the atoms, as in an electride, count as an atom's unless the density has a maximum there.", "The values leave out spin–orbit coupling."], "values": {"mean_charges_e": {"Sn": 0.78, "Sb": -0.43, "Se": -0.9}, "charges_of_unlike_sites_e": {"Sn1": 0.73, "Sn2": 0.83}, "mean_basin_volumes_Å3": {"Sn": 24.0, "Sb": 31.9, "Se": 29.9}}, "structure": {"cell": {"a": 5.992, "c": 12.119}, "sites": [["Sn", "4c", 0, 0.5, 0], ["Sn", "4e", 0, 0, 0.2523], ["Sb", "2a", 0, 0, 0], ["Se", "2b", 0, 0, 0.5], ["Se", "4d", 0, 0.5, 0.25]], "relaxed_in": "r²SCAN+rVV10", "starting_structure": "a calculated one from the Alexandria database"}, "ground_state": {"method": "r²SCAN+rVV10", "program": "our DFT code", "energy_above_hull_meV_per_atom": 60, "magnetic_order": "none"}, "run_times": {"this_property": ["Our DFT code, r²SCAN+rVV10 single point with Bader charges (8 atoms, 392 k-points): 26 s on 4 vCPUs (Intel Xeon)."]}}